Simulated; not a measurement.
{"formula": "TlCoZrS3", "space_group": "P2_1/m", "property": "magnetic ground state among collinear orders", "method": {"name": "r²SCAN", "program": "dft", "known_error": "On insulators without a U in our tests, it told rightly whether a magnet has a net moment or is an antiferromagnet in 124 of 135, missed measured ordered moments by 0.4 μB on average, and gave an order to 9 of 22 that really have none. Its competing phases and elements may have used any of our builds. Put on one zero, their energies agreed within 0.13 meV per atom in nine of ten, but about one magnetic run in fifty ended in another state."}, "notes": ["The moments are spins alone, and a site's is that within a sphere whose radius is about 0.4 of its atom's shortest bond.", "The values with spin–orbit coupling rest on a further run, with no atom moved and the spins started along c. All the others leave it out.", "r²SCAN's large moments can open a gap in a chalcogenide or pnictide of Fe, Co or Ni that is really a metal, as FeSe is, though a real gap may also be over twice as wide."], "caution": "Some of these results are doubtful; see the notes after them.", "structure": {"cell": {"a": 8.539, "b": 3.687, "c": 9.286, "beta": 112}, "sites": [["Tl", "2e", 0.231, 0.25, 0.2464], ["Co", "2e", 0.0776, 0.25, 0.6093], ["Zr", "2e", 0.6909, 0.25, 0.1632], ["S", "2e", 0.1123, 0.25, 0.8648], ["S", "2e", 0.5329, 0.25, 0.8555], ["S", "2e", 0.7907, 0.25, 0.4542]], "relaxed_in": "r²SCAN", "starting_structure": "a calculated one from the Alexandria database"}, "values": {"magnetic_order": "antiferromagnetic", "kind_of_order_is_decided_in_this_method": true, "net_moment_μB_per_formula_unit": 0.0, "site_moments_μB": {"Co": [1.75, -1.75], "Zr": [0.05, -0.05]}, "with_spin_orbit": {"sizes_of_spin_moments_μB": {"Co": 1.75}}, "without_it_on_the_same_k_points": {"sizes_of_spin_moments_μB": {"Co": 1.75}}, "list_of_orders": [{"order": "the ground state's order (spins opposed in all of the Co–Co pairs at 2.62 Å, none at 8.21 Å and none at 8.26 Å)", "energy_meV_per_magnetic_atom": -2.9}, {"order": "spins opposed in all of the Co–Co pairs at 2.62 Å, none at 8.21 Å and all at 8.26 Å", "energy_meV_per_magnetic_atom": -2.8}, {"order": "spins opposed in all of the Co–Co pairs at 2.62 Å, all at 8.21 Å and none at 8.26 Å", "energy_meV_per_magnetic_atom": -2.2}, {"order": "spins opposed in all of the Co–Co pairs at 2.62 Å, all at 8.21 Å and all at 8.26 Å", "energy_meV_per_magnetic_atom": -2.1}, {"order": "parallel spins", "energy_meV_per_magnetic_atom": 0}]}, "ground_state": {"method": "r²SCAN", "program": "dft", "energy_above_hull_meV_per_atom": 0}, "notes_on_the_results": {"notes": ["By their coarse meshes of k-points, the list's energies can be several meV off.", "Spins are opposed in all of the Co–Co pairs at 2.69 Å and in none at 3.69 Å. The spins form (101) layers 1.9 to 3.1 Å apart, two up and two down.", "This is the lowest state found from ten collinear starts. The list's distances and energies, per Co, are from rougher runs with fewer k-points, on the structure relaxed from parallel spins. With the two compared states relaxed and with the full k-points, this state lies 39 meV per Co below parallel spins. The list leaves out further states, from −0.2 up. In the list, the state at 0 is a metal.", "This order ends lower than in the list, after a relaxation that strains the crystal by up to 1.3% and shifts atoms by up to 0.11 Å."]}}